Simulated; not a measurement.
{"step": "CHCHCHCHCC* → CCHCHCHCC* + H*", "face": "tetragonal WSi₂(112)", "about": "Part of a network of reactions for the thermal atomic layer deposition of WSi2 on itself. The slab was cut from the crystal at rev-vdW-DF2's lattice (a = 3.226, c = 7.858 Å), and is 8.4 Å thick, with its lowest 57% of atoms held and Si outermost. In rev-vdW-DF2 it had the lowest surface energy of 19 endings of 9 low-index faces that aren't polar, each in its smallest cell, at chemical potentials midway between those of the film's equilibria with its two neighbouring solids. In rev-vdW-DF2's tests of this slab with Cl, CO and an adatom, a finer k-mesh than the energies' moved an energy of adsorption by up to 0.005 eV (0.3%), a wider cell (where the site was the same) by 0.04 eV (2.4%), and more held layers by 0.09 eV (5.5%), where the percentages are of those energies' mean size. Its outer atoms shift off their symmetric places, in patterns that lie within 0.02 eV a cell of one another. The film is taken to be this form of the crystal, though it may grow in another, or be amorphous.", "method": "Plane-wave PAW DFT in our DFT code. rev-vdW-DF2 made the structures and vibrations, from starts that learned potentials proposed, and r²SCAN+rVV10, optB88-vdW and RPBE are single points on those structures. optB88-vdW is close kin to rev-vdW-DF2, so their agreement shows little, and RPBE has no dispersion, so it binds large fragments too weakly. A star marks what is adsorbed. Each fragment is alone in its cell on a clean face, where a film that grows is crowded and rough. Energies are electronic, with no zero-point energy unless they say so. The slab is W24Si60, with its lowest 48 atoms held, in a cell of 1.24 nm² by 25 Å, with a dipole correction. Its k-mesh is 2×2 shifted for structures and 3×3 for energies, which are extrapolated from a Gaussian smearing of 0.2 eV. Each energy had a search for lower electronic states. rev-vdW-DF2's also tested for a magnet, and the other methods have spin only where it found one. Wavenumbers are with the slab held still, so by the reduced mass the stretch of a bond to one of its atoms is too low, by up to about half where that atom is much the lighter. Reactants and products are each at their lowest found, and apart, from runs that aren't among those timed here. Atoms count as bonded within 1.22 times the sum of their covalent radii plus 0.1 Å, and hollows of different stacking aren't told apart.", "search": "The learned potential PET-MAD began 18 scans and 40 guesses with the bonds half made, and refined the lowest, which it also tried at 24 other places. Another learned potential climbed from 32 copies of the lowest tops. DFT tried 2 of the lowest paths, and a lower one may exist. Moves between sites and conformers are taken to be faster than the step. One calculator jumped between all these structures, which is the likely cause of any warning on its trajectory's energy.", "known_errors": ["Against 15 barriers of small molecules on Ru, Rh, Ir and NiAl, derived from measurements (three are those of functionals that match molecular beams, one of them RPBE), the mean absolute error was 0.41 eV (46% of the mean size) in rev-vdW-DF2, 0.50 (55%) in r²SCAN+rVV10, 0.35 (39%) in optB88-vdW and 0.16 (18%) in RPBE. On average rev-vdW-DF2 put the 7 from the gas 0.56 eV (77%) too low, the 5 splittings on the surface 0.29 eV (31%) too low and the 3 recombinations 0.28 eV (22%) too high. In rev-vdW-DF2, 29 differences between them of over 0.2 eV (0.87 on average) were 58% off, and 86% had the right sign. So rev-vdW-DF2 missed our pass mark (0.2 eV and 25%, with differences under 50% off and 85% right in sign). RPBE met it. Trends between faces are barely tested. No measured case had a halogen, a precursor or a large ligand, or was on Mo or a silicide.", "A random 162 steps were searched again on PET-MAD alone, about three times as hard and from another seed. In rev-vdW-DF2 its top was over 0.1 eV lower (about 14% of a typical barrier) in 24, and that much higher in 11. Only 10 of the lower ones were converged saddles that lead to the products, and those were at most 0.5 eV lower.", "As a test of the program alone, VASP made r²SCAN+rVV10 single points on the same structures for 1099 steps of smaller fragments without spin. Its barriers differed from our DFT code's by a mean 0.004 eV (0.6% of their mean size), and by at most 0.03."], "outcome": "The top is a saddle that was converged on DFT's forces, with a negative curvature along its mode. DFT relaxations from its two sides gave the structures before and after it. Those could stop at 0.05 eV/Å, so either may be a shelf and no true minimum.", "top_above_the_reactants_eV": {"rev-vdW-DF2": 1.22, "r²SCAN+rVV10": 1.27, "optB88-vdW": 1.39, "RPBE": 1.39, "range": "0.17 eV, 13% of their mean size (0.17 eV without RPBE)"}, "reaction_energy_eV": {"rev-vdW-DF2": -0.1, "r²SCAN+rVV10": -0.21, "optB88-vdW": 0.03, "RPBE": 0.03, "range": "0.24 eV, of values near zero (0.24 eV without RPBE)", "signs": "too near zero to tell"}, "rates": {"about": "By transition-state theory, at kT/h over the highest in free energy of the top and the two sides, with no tunnelling, diffusion or count of equivalent paths. Where two fragments meet, a constant is per site, and is to be multiplied by both coverages. The adsorbate's atoms vibrate harmonically on a rigid slab, with imaginary modes and those under 50 cm⁻¹ raised to that, which understates the entropy of what is loosely bound.", "°C": [200, 300, 400], "forward": {"rev-vdW-DF2_zero_point_change_to_the_top_eV": -0.2, "rev-vdW-DF2_prefactor_over_the_top_at_300_°C_per_s": "6.4e+12", "log10_rate_constant_per_s": {"rev-vdW-DF2": [1.9, 3.9, 5.3], "r²SCAN+rVV10": [1.4, 3.5, 4.9], "optB88-vdW": [0.1, 2.4, 4.0], "RPBE": [0.0, 2.3, 4.0], "range": [1.9, 1.6, 1.3], "range_without_RPBE": [1.8, 1.5, 1.3]}}, "backward": {"rev-vdW-DF2_zero_point_change_to_the_top_eV": -0.06, "rev-vdW-DF2_prefactor_over_the_top_at_300_°C_per_s": "2.0e+13", "log10_rate_constant_per_s": {"rev-vdW-DF2": [-0.2, 2.2, 3.9], "r²SCAN+rVV10": [-1.9, 0.8, 2.7], "optB88-vdW": [-0.7, 1.8, 3.6], "RPBE": [-0.7, 1.8, 3.5], "range": [1.7, 1.4, 1.2], "range_without_RPBE": [1.7, 1.4, 1.2]}}}, "in_rev-vdW-DF2": {"apart": {"CHCHCHCHCC*": "C to 2 Si and 1 W; C to 1 Si and 1 W; C to 1 Si", "CCHCHCHCC*": "C to 2 Si and 1 W; C to 1 W; C to 1 Si; C to 2 Si", "H*": "H to 1 Si"}, "along_the_path": {"before": {"eV_against_the_top_on_the_structures_mesh": -1.21, "parting_C9–H10_Å": 1.09, "bonded": "C to 2 Si and 1 W; C to 1 Si and 1 W; C to 1 Si"}, "top": {"eV_against_the_top_on_the_structures_mesh": 0.0, "parting_C9–H10_Å": 1.72, "bonded": "C to 2 Si and 1 W (×2); C to 1 Si and 1 W; H to 1 W"}, "after": {"eV_against_the_top_on_the_structures_mesh": -0.38, "parting_C9–H10_Å": 2.61, "bonded": "C to 2 Si and 1 W (×2); C to 1 Si and 1 W; H to 1 Si and 1 W"}}, "at_the_top": {"bonds_to_the_slab_Å": {"C1–Si(s)": [1.86, 1.92], "C1–W(s)": [2.26], "C2–Si(s)": [1.91], "C2–W(s)": [2.37], "C9–Si(s)": [1.88, 1.96], "C9–W(s)": [2.38], "H10–W(s)": [1.78]}, "own_bonds_Å": {"C1–C2": 1.46, "C2–C3": 1.42, "C3–C5": 1.41, "C5–C7": 1.4, "C7–C9": 1.43}, "bader_charge_e": -3.75, "bader_charges_e": {"C1": -1.55, "C2": -0.73, "C3": -0.01, "C5": -0.02, "C7": -0.0, "C9": -1.39}, "work_function_eV": {"clean": 4.63, "with_it": 4.25}, "d_band_centre_of_the_bonded_atoms_when_clean_eV": -0.31, "largest_move_of_a_slab_atom_Å": 0.77, "wavenumbers_cm-1": "805i 94 167 222 308 353 392 421 474 483 502 564 582 687 721 807 857 926 966 1047 1164 1203 1237 1330 1438 1447 1730 3002 3016 3071", "structure_Å": "C1 0.00 0.00 0.62; C2 -0.47 -1.31 1.06; C3 0.04 -2.04 2.17; H4 0.71 -1.49 2.83; C5 -0.35 -3.32 2.62; H6 0.05 -3.62 3.59; C7 -1.18 -4.26 1.98; H8 -1.36 -5.20 2.50; C9 -1.62 -4.07 0.63; H10 -3.33 -4.29 0.65; W(s) 0.10 -1.29 -1.24; Si(s) -0.92 1.28 -0.37; Si(s) 1.84 0.24 0.14; Si(s) -1.79 -2.28 0.08; W(s) -3.19 -4.48 -1.11; Si(s) -0.63 -5.31 -0.53"}}, "notes_on_the_results": {"doubts": ["CHCHCHCHCC* moves an atom of the slab by 0.87 Å, so it doesn't simply lie on the face as that was cut.", "The top moves an atom of the slab by 0.77 Å, so it doesn't simply lie on the face as that was cut."]}, "run_times": ["a search for a fragment's poses with the learned potential PET-MAD (94 atoms): 656 s on 16 vCPUs (AMD EPYC).", "a search for a step's saddles with the learned potential PET-MAD (94 atoms): 1,110 s on 16 vCPUs (Intel Xeon).", "rev-vdW-DF2 search for a saddle and its ends in our DFT code, with the learned potential PET-MAD choosing the steps (94 atoms): 537 s on 16 vCPUs (AMD EPYC).", "rev-vdW-DF2 relaxation of a slab in our DFT code (84 atoms): 26 s on 16 vCPUs (AMD EPYC).", "rev-vdW-DF2 single point on a slab in our DFT code, with a search for lower electronic states, 3 runs (84 to 94 atoms): 16 to 743 s each on 16 vCPUs (AMD EPYC, Intel Xeon).", "r²SCAN+rVV10 single point on a slab in our DFT code, with a search for lower electronic states, 2 runs (84 to 94 atoms): 82 to 238 s each on 16 vCPUs (AMD EPYC, Intel Xeon).", "optB88-vdW single point on a slab in our DFT code, with a search for lower electronic states, 2 runs (84 to 94 atoms): 29 to 60 s each on 16 vCPUs (AMD EPYC, Intel Xeon).", "RPBE single point on a slab in our DFT code, with a search for lower electronic states, 2 runs (84 to 94 atoms): 19 to 34 s each on 16 vCPUs (AMD EPYC).", "searches for saddles and their ends with a learned potential, and not DFT (94 atoms): 8 s on one shared H100.", "rev-vdW-DF2 force constants of an adsorbate by finite differences in our DFT code, 2 runs (94 atoms): 574 to 1,082 s each on 16 vCPUs (AMD EPYC, Intel Xeon)."]}